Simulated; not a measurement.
{"formula": "Ca8Au3As2", "space_group": "Cmmm", "property": "optical response and colour of a metal", "method": {"name": "r²SCAN", "program": "dft", "known_error": "In our tests on 21 metals, its reflectance near 633 nm missed the measured one by 4 percentage points in the median, but by 19 to 28 in copper, TiN and AuAl₂, and in an earlier test by 38 in VN."}, "notes": ["The spectrum is that of independent particles, without local fields or spin–orbit coupling. The free electrons' damping isn't calculated, but taken as 0.1 eV. The transitions between bands are smeared by 0.1 eV, and their lifetimes, which would smooth peaks and dips, are left out.", "A reflectance is a flat surface's at normal incidence, and the colour is that of its mirror reflection in daylight. They and ε are means over polarisations. The film is free-standing and has that mean ε, and the sunlight is AM1.5G. The sphere is far smaller than the wavelength, and a value for a range is a mean over photon energy. The dip is the lowest clear local minimum from 390 to 750 nm, and its place is only rough.", "r²SCAN puts the filled d bands of Au too high, so any transitions from them begin too low, in a true metal by some tenths of an eV.", "The lowest plasmon is taken as the first energy at which ε₁ rises through zero with an ε₂ under 2, or under 5 if that zero is sharp. The strongest peak of energy loss can lie far higher. Over 8 eV ε₁ often grazes zero, so the plasmon can be many eV wide, and another zero could have counted. Its energy hasn't been tested against measurement."], "structure": {"cell": {"a": 10.021, "b": 14.602, "c": 4.968}, "sites": [["Ca", "4i", 0, 0.124, 0], ["Ca", "4i", 0, 0.374, 0], ["Ca", "8q", 0.2488, 0.3747, 0.5], ["Au", "2c", 0.5, 0, 0.5], ["Au", "4g", 0.2497, 0, 0], ["As", "4j", 0, 0.2454, 0.5]], "relaxed_in": "r²SCAN", "starting_structure": "a calculated one from the Alexandria database"}, "values": {"unscreened_plasma_energy_of_free_electrons_eV": 2.39, "least_unscreened_plasma_energy_over_polarisations_eV": 1.39, "polarisation_of_plasmon_and_onset": "along c", "lowest_plasmon_eV": 10.97, "interband_onset_eV": null, "reflectance_percent": {"450 nm": 26, "550 nm": 26, "633 nm": 38, "650 nm": 42}, "permittivity_at_633_nm": {"ε1": 1.4, "ε2": 3.6}, "dip_in_reflectance": {"wavelength_nm": 480, "reflectance_percent": 24}, "interband_ε2": {"0.5 eV": 43, "0.75 eV": 27, "1 eV": 23, "1.25 eV": 12, "1.5 eV": 8.0, "2 eV": 3.5, "3 eV": 9.3, "5 eV": 5.1}, "colour_CIELAB": {"L*": 59, "a*": 10, "b*": 2, "C*": 11}, "sunlight_absorbed_by_an_opaque_piece_percent": 55, "daylight_through_a_10_nm_film_percent": 61, "width_of_hyperbolic_range_eV": 0.12, "absorption_of_a_small_sphere_in_water_um2_per_um3": {"400 to 700 nm": 22, "700 to 1350 nm": 11}, "mean_interband_ε2_from_800_to_2500_nm": 21}, "ground_state": {"method": "r²SCAN", "program": "dft", "energy_above_hull_meV_per_atom": 77, "magnetic_order": "none"}, "notes_on_the_results": {"notes": ["The free electrons' plasma energy is 2.39 eV (2.6 along a, 1.4 along b and 2.9 along c). The plasmon is given for light polarised along c, where the crystal conducts best. That polarisation's ε₁ first rises through zero at 2.13 eV, but with an ε₂ of 3.1 that is too damped to count as a plasmon. With such a loss a zero counts only if its width is under a fifth of its energy, and this one's width is 0.70 eV. The lowest zero that is sharp, or has little loss, is the plasmon at 10.97 eV.", "Up to 8 eV, the mean ε₂ of the transitions between bands has local peaks of 44 at 0.5 eV and 9.5 at 3.0 eV. For light polarised along c, the ε₂ of the transitions between bands is already over 1 at 0.3 eV, the lowest energy that is looked at, so no onset is given. A clear window, in which it stays under 1 just above the plasmon, is looked for only where the plasmon lies under 5 eV.", "At 633 nm, by axis, ε is −2.1 + 3.3i along a, 8.3 + 4.3i along b and −2.0 + 3.1i along c. Depending on the polarisation, it reflects 44% along a, 27% along b and 44% along c, a contrast of 17 points.", "Between 0.5 and 5 eV, a small sphere of it in water absorbs with its most prominent peak at 1.91 eV, where its cross-section for each volume is 41 μm² per μm³ and ε is −2.8 + 3.4i for the polarisation that absorbs most. By 5 eV that cross-section has risen further, to 65. The sphere's plasmon needs ε₁ near −3.5 and a small ε₂.", "From 1.73 eV to 1.85 eV the crystal is hyperbolic: ε₁ is negative for one polarisation and positive for another, and in both larger in size than ε₂. The loss matters least at 1.80 eV, where ε is −4.9 + 4.7i along a, 6.0 + 4.7i along b and −4.4 + 4.3i along c. Its lower end is set by the positive ε₁, and just beyond it ε is 5.1 + 5.1i along b. Its upper end is set by the negative ε₁, and just beyond it ε is −3.8 + 3.9i along a."]}, "run_times": {"this_property": ["r²SCAN single point with independent-particle optics (13 atoms, 180 k-points, 90-point k-mesh for the optics, 224 bands, k·p interpolation between the k-points): 2.5 min on 4 vCPUs (AMD EPYC)."]}}